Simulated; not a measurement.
{"formula": "K2LiCrBr6", "space_group": "P-3m1", "property": "band gap", "method": {"name": "HSE06, without phonons or spin–orbit coupling", "program": "dft", "known_error": "In our tests on 44 magnetic insulators of 3d metals, HSE06 missed the measured gap, mostly an edge of absorption, by 0.7 eV on average, and was usually too wide."}, "notes": ["Whether the gap is direct is judged in the zone of the magnetic cell, which is twice as large as the crystal's primitive cell and folds its bands.", "Excitations within a partly filled d shell can absorb light far below this gap.", "The remaining notes are on the crystal's structure and ground state.", "r²SCAN+U+rVV10 can choose the wrong magnetic order, or give one to a crystal that really has none."], "values": {"band_gap_eV": 3.0, "gap_type": "indirect", "least_direct_gap_eV": 3.11, "sizes_of_the_largest_moments_within_atomic_spheres_μB": {"Cr": 2.92}}, "structure": {"cell": {"a": 7.212, "c": 6.307}, "sites": [["K", "2d", "1/3", "2/3", 0.2926], ["Li", "1a", 0, 0, 0], ["Cr", "1b", 0, 0, 0.5], ["Br", "6i", 0.1638, 0.8362, 0.7328]], "relaxed_in": "r²SCAN+U+rVV10 (U = 1 eV on Cr)", "starting_structure": "a calculated one, made by putting other elements into a structure from the Materials Project or the Crystallography Open Database and relaxing it with the learned potential PET-OMat"}, "ground_state": {"method": "r²SCAN+U+rVV10", "program": "dft", "energy_above_hull_meV_per_atom": 1, "band_gap_eV": 2.11, "magnetic_order": "antiferromagnetic"}, "run_times": {"this_property": ["HSE06 single point with band energies (20 atoms, 18 k-points, bands at 5 k-points, spin-polarised): 85 s on 32 vCPUs (Intel Xeon)."]}}